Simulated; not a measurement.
{"formula": "CuP2O6", "space_group": "C2/c", "property": "dielectric response", "method": {"name": "r²SCAN finite displacements for the vibrations and the Born charges, by forces and Berry phases, and HSE06 perturbation theory for the electronic permittivity, at 0 K, in its magnetic order", "program": "dft", "known_error": "In our tests of this method on magnetic insulators in which HSE06 gave a value, most of them with a U, the electronic permittivity was typically 5% from the measured one (12 crystals, whose mean errors reached 10%), and the static one typically 7% (15, many measured at room temperature, whose mean errors reached 21%)."}, "notes": ["Perturbation theory here doesn't take r²SCAN with spin, so the electronic permittivity is HSE06's, on the same structure.", "The indices and the reflectance, at normal incidence, hold well below the gap and above the vibrations, and the polarisability is by Clausius and Mossotti's relation. A single permittivity is a mean over directions, and the single index and the reflectance follow from the mean electronic permittivity. The principal indices are listed lowest first, and the birefringence is their spread.", "Tensors have x along a and y in the plane of a and b, and a Born tensor is that of the atom at its site's listed position, with a row for each direction of the field. An element's sites are numbered in the structure's order.", "The listed frequencies are harmonic, at Γ and transverse, with each degenerate set given once. Stability away from Γ wasn't calculated.", "The remaining notes are on the crystal's structure and ground state.", "A crystal with this formula and space group has been made, but this one began from another, predicted structure, and needn't have the same arrangement of atoms.", "r²SCAN can choose the wrong magnetic order, or give one to a crystal that really has none."], "caution": "The crystal's structure or ground state is in some doubt; see the notes after the results.", "values": {"static_permittivity": 4.29, "electronic_permittivity": 2.38, "ionic_permittivity": 1.91, "refractive_index": 1.54, "principal_refractive_indices": [1.475, 1.567, 1.586], "birefringence": 0.111, "reflectance_below_the_gap": 0.046, "electronic_polarisability_Å3_per_formula_unit": 9.75, "static_permittivity_tensor": [[4.47, 0, 0.06], [0, 4.32, 0], [0.06, 0, 4.08]], "electronic_permittivity_tensor": [[2.44, 0, 0.14], [0, 2.46, 0], [0.14, 0, 2.25]], "born_charges_e": [{"site": "Cu", "mean": 2.04, "tensor": [[2.37, 0, 0.93], [0, 2.39, 0], [0.83, 0, 1.35]]}, {"site": "P", "mean": 3.77, "tensor": [[3.8, 0.48, -0.14], [-0.34, 3.81, -0.95], [0.14, 0.69, 3.71]]}, {"site": "O1", "mean": -1.51, "tensor": [[-1.61, -0.85, -0.22], [-0.67, -1.9, -0.12], [-0.39, -0.5, -1.01]]}, {"site": "O2", "mean": -1.48, "tensor": [[-2.12, 0.34, -0.56], [0.8, -1.25, 0.44], [-0.55, 0.05, -1.08]]}, {"site": "O3", "mean": -1.8, "tensor": [[-1.27, -0.51, 0.45], [-0.52, -1.86, 1.02], [0.39, 1.03, -2.29]]}], "infrared_active_frequencies_cm-1": [131, 150, 173, 189, 232, 274, 284, 320, 360, 368, 393, 461, 481, 510, 594, 598, 687, 776, 897, 1045, 1090, 1169, 1232, 1313], "permittivity_that_each_adds": [0.02, 0.0, 0.07, 0.05, 0.17, 0.06, 0.06, 0.13, 0.09, 0.12, 0.07, 0.02, 0.32, 0.02, 0.05, 0.01, 0.04, 0.01, 0.2, 0.12, 0.09, 0.01, 0.17, 0.01], "other_optical_frequencies_cm-1": [49, 81, 91, 102, 128, 179, 183, 230, 248, 318, 327, 349, 401, 408, 461, 488, 497, 599, 605, 710, 783, 897, 1053, 1085, 1197, 1214, 1254], "highest_polar_longitudinal_frequency_cm-1": 1357}, "structure": {"cell": {"a": 10.481, "b": 11.405, "c": 4.65, "beta": 111.29}, "sites": [["Cu", "4e", 0, 0.2095, 0.25], ["P", "8f", 0.2125, 0.4227, 0.5055], ["O", "8f", 0.1232, 0.3217, 0.5106], ["O", "8f", 0.1364, 0.0899, 0.3457], ["O", "8f", 0.1679, 0.4655, 0.1567]], "relaxed_in": "r²SCAN", "starting_structure": "a calculated one from the Alexandria database"}, "ground_state": {"method": "r²SCAN", "program": "dft", "energy_above_hull_meV_per_atom": 31, "magnetic_order": "antiferromagnetic", "kind_of_order_is_decided_in_this_method": false}, "notes_on_the_results": {"notes": ["Of the 1.91 that the ions add to the mean permittivity, 0.32 comes from the vibration at 481 cm⁻¹ (kinetic energy 53% O and 46% P), 0.20 from that at 897 cm⁻¹ (86% O and 14% P) and 0.17 from that at 232 cm⁻¹ (69% O and 27% Cu). The polar vibrations' mean frequency, weighted by what each adds and taken over inverse squares, is 365 cm⁻¹. That leaves out those under 173 cm⁻¹, which together add only 0.03.", "The lowest optical vibration's kinetic energy is 60% O and 39% P, and the highest one's 60% O and 40% P.", "The structure's symmetry forbids piezoelectricity.", "For comparison, the crystal was relaxed again and calculated wholly in PBEsol, with a U of 7 eV on Cu. Its volume there is 0.8% larger. Its gap on the k-mesh is then 2.48 eV. That gives a mean electronic permittivity of 2.68 and a static one of 4.73, with the lowest vibration at 55 cm⁻¹. That relaxation, and any run in PBEsol with phonons or Berry phases, count in this record's times, but not in its values.", "The remaining notes are on the crystal's structure and ground state.", "The crystal lies 31 meV per atom above another structure of this formula, a measured one (COD 1007060) in space group C2/c too but with its atoms arranged differently.", "The magnetic order is undecided, since the lowest states are too close to rank with confidence.", "The gap depends on the order: in r²SCAN and on the same k-points, another state, with a net moment of 1.0 μB per formula unit, has a gap that is 0.08 eV narrower.", "Without a U, the gap in r²SCAN of a compound with moments on an open d shell can be several times too narrow."]}, "run_times": {"this_property": ["r²SCAN finite-difference Γ-point phonons with their ground state (18 atoms, 72 k-points, spin-polarised): 17 min on 16 vCPUs (Intel Xeon).", "r²SCAN single point with Berry-phase polarisation, 28 runs (18 atoms, 112 k-points, spin-polarised): 10 to 50 s each on 16 vCPUs, summing to 12 min.", "HSE06 single point (18 atoms, 24 k-points, spin-polarised): 45 s on 16 vCPUs (Intel Xeon).", "HSE06 DFPT permittivity and Born charges with their ground state (18 atoms, 24 k-points, further k-points of its own for the field's response, spin-polarised): 3.5 min on 32 vCPUs (Intel Xeon).", "PBEsol+U single point, 4 runs (18 atoms, spin-polarised): from 15 s (24 k-points, light settings) to 47 s (36 k-points) on 4 vCPUs (Intel Xeon), summing to 97 s.", "PBEsol+U single point (18 atoms, 144 k-points, spin-polarised): 12 s on 16 vCPUs (AMD EPYC).", "PBEsol+U search for the lowest filling of the orbitals, 2 runs (18 atoms, 12 k-points, spin-polarised, light settings): 15 to 26 s each on 4 vCPUs (Intel Xeon).", "PBEsol+U relaxation (18 atoms, 36 k-points, spin-polarised, 9 steps): 13 s on 16 vCPUs (AMD EPYC).", "PBEsol+U single point with band energies, 2 runs (18 atoms, 144 k-points, spin-polarised): 24 s (bands at 6 k-points) and 35 s (bands at 95 k-points) on 16 vCPUs (Intel Xeon).", "PBEsol+U DFPT Γ-point phonons, permittivity and Born charges with their ground state (18 atoms, 72 k-points, further k-points of its own for the field's response, spin-polarised): 5.0 min on 16 vCPUs (Intel Xeon).", "Together these used 12 vCPU-hours."]}}